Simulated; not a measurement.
{"formula": "BiSiTe3", "space_group": "R-3", "property": "doping limits", "method": {"name": "r²SCAN+rVV10 supercells of the charged native defects, at one k-point, corrected for their size, and set against HSE06's band edges", "program": "VASP 6.6.1, with our DFT code for the band edges and the permittivity, and pydefect 0.10.1 for the correction", "known_error": "Where two crystals' limits differed by 0.75 eV or more, the one with the lower value had reached the higher measured carrier density in 26 of 26 p-type pairs, mostly against three oxides, and 36 of 47 n-type ones, and in wide gaps the limits can be too hopeful by 0.7 eV or more."}, "notes": ["The limits are from vacancies of Bi, Si and Te; the vacancy of a whole Si₂Te₆ group; interstitial Bi, Si and Te; the antisites Bi on Si, Bi on Te, Si on Bi, Si on Te, Te on Bi and Te on Si. Net charges are in brackets, with any spin. The elements' usual charges are no guide here, so each is taken with its electrons paired at growing charges of both signs, up to one that is too great for it, and beyond 4 only as far as its ions' full charges lead. Unpaired electrons are tried where one of those states has a level for them. A listed state needn't be the defect's stable one anywhere in the gap, and at a high charge may include carriers that the host traps beside it. A defect that rebuilds its bonds in a way that wasn't calculated may cost less, which would make a limit too hopeful. No group was calculated as an interstitial. The supercell has 50 atoms, and its images lie 11.1 Å apart. There, at one mean-value k-point, away from Γ, VASP relaxed 198 defect structures with PBEsol, and then, with r²SCAN+rVV10, each defect's best at each charge that it held. A relaxation stops, often at its first step in the second functional, once it is predicted to gain under 4 meV more in the first or 8 meV in the second, and that gain is counted. One that runs out of steps may have up to 50 meV left. The size correction (after Kumagai and Oba) uses a static permittivity of 10 to 33 by axis.", "A limit is the Fermi level at which the first of these native defects costs nothing, and says nothing of whether a dopant dissolves or is shallow.", "The remaining notes are on the crystal's structure and ground state.", "The ground state's two gaps alone don't show whether spin–orbit coupling has inverted the bands.", "Without spin–orbit coupling, the gap in r²SCAN+rVV10 of a compound of Pb, Bi or Po can be far wider than the real one, as it is in PbTe and Bi₂Te₃.", "With spin–orbit coupling a gap in r²SCAN+rVV10 is usually too narrow, unless the bands are inverted, so it needn't be nearer the real one than the gap without."], "structure": {"cell": {"a": 7.302, "c": 21.84}, "sites": [["Bi", "6c", 0, 0, 0.1671], ["Si", "6c", 0, 0, 0.4471], ["Te", "18f", 0.002, 0.3272, 0.591]], "relaxed_in": "r²SCAN+rVV10", "starting_structure": "a calculated one from the Open Quantum Materials Database"}, "values": {"host_band_gap_eV": 1.24, "p_type_limit_above_valence_band_eV": -0.35, "n_type_limit_below_conduction_band_eV": null, "growth_for_these_limits": "the best for each doping"}, "ground_state": {"method": "r²SCAN+rVV10", "program": "our DFT code", "energy_above_hull_meV_per_atom": 0, "magnetic_order": "none"}, "notes_on_the_results": {"notes": ["Aligned by the mean electrostatic potential, HSE06's valence-band top lies 0.16 eV below r²SCAN+rVV10's, and its conduction-band bottom 0.06 eV above r²SCAN+rVV10's, whose gap is 1.02 eV with the supercell's settings. These values leave out spin–orbit coupling, which narrows the ground state's gap by 0.73 eV. The chemical potentials are bounded by the crystal's competing phases, calculated in our DFT code with r²SCAN+rVV10 at 0 K. Any lower form of its own formula is ignored.", "p-type limit: −0.35 eV, counted from the valence-band top into the gap, and so inside the band. Only with the Fermi level there would interstitial Bi (3+) and Te on Bi (+) cost nothing. This is in the growth that favours p-type doping most, with chemical potentials, counted from the elements at 0 K, of −0.75 eV for Bi, −0.13 eV for Si and −0.07 eV for Te, in equilibrium with solid Si₂Te₃ from our own calculations. The limit depends on how stable solid Si₂Te₃ really is, for which only a predicted structure was used.", "In that growth, with the Fermi level at the valence-band top, the formation energies, in the order in which the donors would pin it, are 1.06 eV for interstitial Bi (3+), 0.35 eV for Te on Bi (+), 1.98 eV for interstitial Te (4+), 1.26 eV for interstitial Si (2+), 1.94 eV for interstitial Te (3+, spin 1/2), 1.55 eV for Te on Si (2+), 3.18 eV for interstitial Si (4+), 0.80 eV for Si on Bi (+), 1.67 eV for the Te vacancy (2+), 2.52 eV for interstitial Si (3+, spin 1/2), 4.56 eV for interstitial Bi (5+), 1.87 eV for interstitial Bi (2+, spin 1/2), 1.92 eV for interstitial Te (2+), 4.84 eV for the Si₂Te₆ vacancy (5+, spin 1/2), 2.27 eV for Bi on Te (2+, spin 1/2), 4.93 eV for the Si₂Te₆ vacancy (4+), 3.09 eV for Si on Te (2+), 1.62 eV for Te on Si (+, spin 1/2), 1.66 eV for Bi on Si (+), 5.45 eV for the Si₂Te₆ vacancy (3+, spin 1/2), 1.87 eV for Bi on Te (+), 2.05 eV for interstitial Te (+, spin 1/2), 2.19 eV for the Te vacancy (+, spin 1/2), 2.44 eV for interstitial Bi (+), 2.47 eV for interstitial Si (+, spin 1/2), 2.55 eV for Si on Te (+, spin 1/2), 5.78 eV for the Si₂Te₆ vacancy (2+), 2.93 eV for the Bi vacancy (+) and 6.58 eV for the Si₂Te₆ vacancy (+, spin 1/2). Where a defect costs more at a greater charge, by these energies it never takes that charge with the Fermi level in the gap. Interstitial Bi (3+) has 6 Te at 3.09 to 3.12 Å.", "n-type limit: not settled, since the whole cell rearranged around the Bi vacancy (5−), which might pin first. The structures that did settle put it at 0.29 eV or more, counted from the conduction-band bottom into the gap. With the Fermi level at that value, the Bi vacancy (3−) costs nothing. This is with chemical potentials, counted from the elements at 0 K, of −0.23 eV for Bi, 0.00 eV for Si and −0.29 eV for Te, in equilibrium with elemental Si and solid Bi₂Te₃ from the Materials Project.", "In that growth, with the Fermi level at the conduction-band bottom, the formation energies, in the order in which the acceptors would pin it, are −0.86 eV for the Bi vacancy (3−), −0.48 eV for the Si vacancy (3−, spin 1/2), −0.29 eV for the Si vacancy (2−), −0.50 eV for the Si vacancy (4−), −0.03 eV for Bi on Te (−), 0.36 eV for Te on Bi (3−), 0.85 eV for Te on Bi (5−), 0.36 eV for the Bi vacancy (2−, spin 1/2), 0.75 eV for Te on Bi (4−, spin 1/2), 0.59 eV for Bi on Si (3−), 0.51 eV for Si on Te (2−), 0.79 eV for the Te vacancy (3−, spin 1/2), 1.09 eV for the Te vacancy (4−), 0.58 eV for the Te vacancy (2−), 1.44 eV for Te on Si (4−), 0.77 eV for Te on Bi (2−, spin 1/2), 0.44 eV for Si on Bi (−), 1.40 eV for Te on Si (3−, spin 1/2), 2.35 eV for Te on Si (5−, spin 1/2), 2.89 eV for Te on Si (6−), 2.13 eV for interstitial Si (4−, spin 1), 1.80 eV for interstitial Si (3−, spin 1/2), 2.41 eV for interstitial Te (4−), 0.64 eV for Bi on Si (−), 1.29 eV for Te on Si (2−), 1.41 eV for interstitial Si (2−), 2.35 eV for interstitial Te (3−, spin 1/2), 4.03 eV for interstitial Si (5−, spin 1/2), 2.28 eV for interstitial Bi (2−, spin 1/2), 1.20 eV for the Te vacancy (−, spin 1/2), 1.28 eV for Te on Bi (−), 1.28 eV for Si on Te (−, spin 1/2), 3.02 eV for interstitial Te (2−), 1.68 eV for the Bi vacancy (−, spin 1), 1.68 eV for Te on Si (−, spin 1/2), 1.92 eV for interstitial Si (−, spin 1/2), 2.17 eV for interstitial Bi (−) and 3.08 eV for interstitial Te (−, spin 1/2). Where a defect costs more at a greater charge, by these energies it never takes that charge with the Fermi level in the gap. For the Si₂Te₆ vacancy (2−), the Si₂Te₆ vacancy (4−), interstitial Bi (3−), a lower form of interstitial Te (2−), Te on Bi (7−) and a lower form of Te on Si (6−) there is only a rough estimate from PBEsol, by which each would pin the Fermi level later. Around the Bi vacancy (3−), its 6 nearest Te (at first 3.16 Å away) move about 0.05 Å inwards.", "The Bi vacancy (3+), the Bi vacancy (2+), the Si vacancy (2+), the Si vacancy (+), the Te vacancy (4+), the Te vacancy (3+), interstitial Bi (4+), Bi on Si (3+), Bi on Si (2+), Bi on Te (3+), Si on Bi (3+), Si on Bi (2+), Si on Te (4+), Si on Te (3+), Te on Bi (3+), Te on Bi (2+), Te on Si (4+) and Te on Si (3+) are left out, since each doesn't hold that charge here, and takes electrons from the valence band or from distant atoms. Bi on Si (2−), Bi on Te (3−), Bi on Te (2−), Si on Bi (3−), Si on Bi (2−), Si on Te (4−) and Si on Te (3−) are left out, since each doesn't hold that charge here, and gives electrons to the conduction band or to distant atoms. Whether a defect holds a charge was tested only in PBEsol or r²SCAN, so a state that is left out might be held with the Fermi level between r²SCAN's band edge and HSE06's. The p-type limit lies beyond r²SCAN's own band edge, so such a state could pin the Fermi level sooner. A hole or an electron in a wide orbital that is made of a band's own states is taken to move with that band's edge from r²SCAN to HSE06. The formation energies above include that change, which is 0.64 eV for the Bi vacancy (+), 0.32 eV for interstitial Bi (5+), 0.32 eV for interstitial Si (4+), 0.06 eV for interstitial Si (+, spin 1/2), 0.16 eV for interstitial Si (3+, spin 1/2), 0.16 eV for Bi on Te (2+, spin 1/2), 0.32 eV for Si on Te (2+), 0.32 eV for the Bi vacancy (−, spin 1), 0.16 eV for the Bi vacancy (2−, spin 1/2), 0.06 eV for interstitial Si (5−, spin 1/2) and 0.06 eV for interstitial Te (−, spin 1/2)."]}, "run_times": {"this_property": ["Our DFT code, r²SCAN single point, 2 runs (10 atoms): 7 s (32 k-points) and 12 s (5×5×5 k-mesh) on 4 vCPUs (AMD EPYC).", "Our DFT code, r²SCAN single point with band energies, 3 runs (10 atoms): from 7 s (32 k-points, bands at 4 k-points) to 21 s (32 k-points, bands at 51 k-points) on 4 vCPUs (AMD EPYC), summing to 38 s.", "Our DFT code, HSE06 single point with band energies (10 atoms, 4×4×4 k-mesh, bands at 2 k-points): 1.7 min on 16 vCPUs (AMD EPYC).", "Our DFT code, r²SCAN DFPT Γ-point phonons, permittivity and Born charges with their ground state (10 atoms, 81 k-points, further k-points of its own for the field's response): 97 s on 16 vCPUs (AMD EPYC).", "pydefect, finite-size charge corrections, 270 runs: 2 to 3 s each on 4 vCPUs, summing to 9.9 min.", "Its runs, timed or not, include those on the perfect crystal, and any on an element, but not those behind its hull of competing phases."]}}